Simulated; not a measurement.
{"formula": "KLi2Au2As2", "space_group": "R-3m", "property": "electric field gradients and quadrupole couplings", "method": {"name": "r²SCAN", "program": "dft", "known_error": "These runs use's own PAW data, which differ from the ground state's."}, "notes": ["The gradients are for atoms at rest. Vzz is the tensor's principal value of largest size. A coupling is the size of eQVzz/h, for the isotope's tabulated quadrupole moment Q (Stone, IAEA, INDC(NDS)-0833, 2021).", "Spin–orbit coupling is left out, which can move the gradients at and beside Au. In our tests it moved some heavy elements' by next to nothing, and Bi's in Bi₂Se₃ by over half."], "caution": "Some of these results are doubtful; see the notes after them.", "structure": {"cell": {"a": 4.356, "c": 26.824}, "sites": [["K", "3a", 0, 0, 0], ["Li", "6c", 0, 0, 0.1414], ["Au", "6c", 0, 0, 0.436], ["As", "6c", 0, 0, 0.2433]], "relaxed_in": "r²SCAN", "starting_structure": "a guess, made by putting other elements into another crystal's structure, and relaxing or resizing it with learned potentials"}, "values": {"sites": {"K": {"Vzz_1e21_V_per_m2": -0.64, "asymmetry": 0.0, "isotope": "39K", "quadrupole_coupling_size_MHz": 0.934, "highest_NQR_line_MHz": 0.467}, "Li": {"Vzz_1e21_V_per_m2": -0.01}, "Au": {"Vzz_1e21_V_per_m2": 25.0, "asymmetry": 0.0, "Vzz_axis": "along c", "isotope": "197Au", "quadrupole_coupling_size_MHz": 331, "highest_NQR_line_MHz": 165}, "As": {"Vzz_1e21_V_per_m2": -20.6, "asymmetry": 0.0, "isotope": "75As", "quadrupole_coupling_size_MHz": 155, "highest_NQR_line_MHz": 77.4}}}, "ground_state": {"method": "r²SCAN", "program": "dft", "energy_above_hull_meV_per_atom": 0, "magnetic_order": "none"}, "notes_on_the_results": {"notes": ["By Löwdin's projections in the DFT code, Au's d orbitals hold 9.70 electrons, and dxy + dx²−y² − (dxz + dyz)/2 − dz² is −0.13, with z along the axis of Vzz. These counts move charge from anions to cations, so they compare only between sites with like neighbours, and to about 0.03 electron. A positive imbalance makes Vzz more positive, but uneven p orbitals, which aren't counted, often outweigh it.", "The gradient at Au is less sure than the known error says. Those of linear gold(I) were 11 to 38% too small, and those of square-planar gold(III) up to 1.9 mm/s off, most of all where the measured one is near zero.", "At K, Li and As, a coarser mesh of k-points may change the gradient by up to a quarter, or by 0.04 × 10²¹ V/m² where it is small.", "At Li the asymmetry comes out as 0.00, and 7Li's coupling and highest NQR line as 0.011 and 0.006 MHz. Only Vzz is given as a value, and it shows only that the gradient is near zero, since in a metal so small a one may be mostly the k-mesh's noise."]}, "run_times": {"this_property": ["r²SCAN single point with electric field gradients (7 atoms, 2,700 k-points): 99 s on 4 vCPUs (Intel Xeon).", "r²SCAN single point with electric field gradients on a coarser k-mesh as a check (7 atoms, 1,350 k-points): 35 s on 4 vCPUs (Intel Xeon).", "r²SCAN single point (7 atoms, 722 k-points): 19 s on 4 vCPUs (Intel Xeon).", "Together these used 10 vCPU-minutes."]}}